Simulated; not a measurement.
{"formula": "MnAmSbO6", "space_group": "P-31c", "property": "refractive index and optical absorption", "method": {"name": "r²SCAN+U by independent particles, moved to HSE06's gap, without excitons, local fields, phonons or spin–orbit coupling", "program": "dft", "known_error": "In our test on PbTe, whose gap spin–orbit coupling nearly closes, this method falsely made it a solar cell of 28% efficiency."}, "notes": ["Spin–orbit coupling, which is left out, splits a partly filled f shell, and may change the gap and this spectrum markedly.", "HSE06 can hold up moments and open a false gap in a compound that is really a metal, as many with one d electron or a mixed valence are.", "The onsets share the error of HSE06's gap. We have no test on such magnets, and in our tests on four magnetic dioxides of actinides HSE06 missed the measured gap by 0.3 eV on average.", "Coordinates of k are in the reciprocal axes of the conventional cell.", "The remaining notes are on the crystal's structure and ground state.", "Nearly all the compounds of Am from which the hull is built are copies of like elements' compounds, so a missing competing phase is likelier than usual.", "A partly filled 5f shell has several states in r²SCAN, and a calculation can end in one that is up to 0.1 eV per atom above the lowest, with another gap and another ranking of the magnetic orders. In our tests against measurement, r²SCAN bound trivalent americium too weakly, by about 0.8 eV for each Am atom, and tetravalent by 0.4. So it can make americium divalent where it really isn't.", "The ground state's moments on americium are the spins alone, without the orbital moments that spin–orbit coupling brings. In trivalent americium, the usual kind, the orbital moment cancels the spin, so americium may really have no moment.", "r²SCAN puts the filled 5f levels of americium too high and the empty ones too low, so the real gap may be much wider than r²SCAN's, as it was by 1.5 to 2 eV in our tests of three dioxides.", "The ground state's two gaps alone don't show whether spin–orbit coupling has inverted the bands.", "With spin–orbit coupling a gap in r²SCAN+U is usually too narrow, unless the bands are inverted, so it needn't be nearer the real one than the gap without.", "r²SCAN+U can choose the wrong magnetic order, or give one to a crystal that really has none."], "caution": "Some of these results are doubtful; see the notes after them.", "values": {"refractive_index_at_long_wavelengths": 2.25, "electronic_permittivity": 5.04, "refractive_index_at_589_nm": 2.49, "refractive_index_at_589_nm_by_polarisation": {"across c": 2.48, "along c": 2.53}, "birefringence_at_long_wavelengths": 0.032, "birefringence_at_589_nm": 0.081, "abbe_number": null, "onset_of_direct_absorption_at_1_per_μm_eV": 2.41, "onset_above_band_gap_eV": 0.11, "onset_of_direct_absorption_at_10_per_μm_eV": 2.49, "direct_absorption_at_589_nm_per_μm": 0, "efficiency_of_an_ideal_solar_cell_0.5_μm_thick_by_direct_absorption_percent": 13.5}, "structure": {"cell": {"a": 5.113, "c": 10.132}, "sites": [["Mn", "2c", "1/3", "2/3", 0.25], ["Am", "2b", 0, 0, 0], ["Sb", "2d", "2/3", "1/3", 0.25], ["O", "12i", 0.0099, 0.3724, 0.1435]], "relaxed_in": "r²SCAN+U (U = 1.7 eV on Mn)", "starting_structure": "a guess, made by putting other elements into another crystal's structure, with its cell estimated from like compounds, by learned potentials and a fit to DFT's volumes"}, "ground_state": {"method": "r²SCAN+U", "program": "dft", "energy_above_hull_meV_per_atom": 18, "magnetic_order": "ferromagnetic"}, "notes_on_the_results": {"notes": ["Spin–orbit coupling takes much of r²SCAN+U's gap, so this spectrum, which lacks it, may be far from the real one.", "Every transition is moved up by 2.02 eV, which makes the least direct gap 2.41 eV, as in HSE06. The band gap in HSE06 is 2.30 eV, and without phonons nothing is absorbed between the two.", "The transition across r²SCAN+U's least direct gap, at a point near k = (0.34, 0.31, 0.22), is weak: its Kane energy 2|p|²/m is 0.05 eV, as a mean over polarisations (0.00 across c and 0.13 along c). No transition at that point up to 3.0 eV higher has a mean Kane energy of 1 eV. But absorption is strong just above that gap, so the transition across the least direct gap doesn't describe the edge.", "The polarisations' onsets lie close together: their spread, from where one reaches 1 per μm to where all do, is 0.04 eV.", "Up to 9 eV, the mean ε₂, smoothed by 0.1 eV, has peaks of 4.9 at 3.0 eV and 4.4 at 8.1 eV.", "The mean index rises by 0.3836 from 656 to 486 nm, for an Abbe number of 3.9, which doesn't count, since the crystal absorbs at or near those wavelengths.", "Sunlight (AM1.5G) offers 8.9 mA/cm² above the band gap of 2.30 eV, of which a film 500 nm thick on a mirror, with no reflection at its front, absorbs 7.3 by direct transitions. With only the radiative loss of a perfect absorber with that gap, a film's efficiency would be 13.5%. That is as uncertain as the absorption near the edge.", "The shift exceeds the gap that it corrects, so the strength of the absorption near the edge is uncertain. Where that absorption is strong, the index is uncertain too, even at long wavelengths. In a magnet one shift for all transitions is crude, and those within an ion's own shell, which colour many such crystals, are missing. Its magnetic order, with its orbitals, has less symmetry than the given structure, and so adds to any difference between polarisations. Domains, or warmth, would average that part out. With Am, spin–orbit coupling could lower the edge by anything from almost nothing to about 1.2 eV, and no value from this spectrum is corrected for that. If p, d or f levels of Am and Sb form a band edge, spin–orbit coupling mixes them, which can brighten a weak or forbidden transition, though not one that parity forbids. r²SCAN+U misplaces the f levels of Am, so the transitions from or to them are unreliable.", "The order of its spins splits polarisations that the given structure makes alike, so the spread of the onsets is unsure, and the birefringence may owe something to that order.", "The remaining notes are on the crystal's structure and ground state.", "A distortion to a lower symmetry strains the crystal by up to 0.8% and shifts atoms by up to 0.03 Å, which is averaged out in the structure that is given."]}, "run_times": {"this_property": ["HSE06 single point with band energies, 2 runs (18 atoms, 30 k-points, bands at 12 k-points, spin-polarised): 6.7 to 10 min each on 16 vCPUs (AMD EPYC).", "PBEsol+U single point, 2 runs (18 atoms, 12 k-points, spin-polarised): 20 s to 2.7 min each on 4 vCPUs (Intel Xeon).", "PBEsol+U search for the lowest filling of the orbitals (18 atoms, 12 k-points, spin-polarised, light settings): 2.5 min on 4 vCPUs (Intel Xeon).", "r²SCAN+U single point with independent-particle optics, 2 runs (18 atoms, 180 k-points, spin-polarised): 2.5 min (1 k-point for the optics, 55 empty bands) and 18 min (86 empty bands, k·p interpolation between the k-points) on 16 vCPUs.", "Together these used 10 vCPU-hours."]}}